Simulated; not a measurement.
{"formula": "YF3", "space_group": "P6_3/mmc", "property": "band gap", "method": {"name": "HSE06, without phonons or spin–orbit coupling, but for the values that name the coupling", "program": "dft"}, "notes": ["HSE06's band edges were sought on its k-mesh, at points where the ground state's bands lie at or near their edges, and where its own levels pointed to a narrower gap. So a place that symmetry doesn't fix is usually taken from those bands, and is only rough.", "Coordinates of k are in the reciprocal axes of the conventional cell."], "structure": {"cell": {"a": 3.921, "c": 6.934}, "sites": [["Y", "2c", "1/3", "2/3", 0.25], ["F", "2b", 0, 0, 0.25], ["F", "4f", "1/3", "2/3", 0.5772]], "relaxed_in": "r²SCAN", "starting_structure": "a calculated one from the Open Quantum Materials Database"}, "values": {"band_gap_eV": 9.79, "gap_type": "indirect", "valence_top_at": "K", "conduction_bottom_at": "Γ", "least_direct_gap_eV": 9.9, "least_direct_gap_at": "near k = (0.3, 0.3, 0)", "band_gap_with_spin_orbit_eV": 9.76}, "ground_state": {"method": "r²SCAN", "program": "dft", "energy_above_hull_meV_per_atom": 67, "band_gap_eV": 8.23, "magnetic_order": "none"}, "notes_on_the_results": {"notes": ["The gap with spin–orbit coupling is HSE06's, less the 0.03 eV that the coupling takes from the gap in r²SCAN on this structure.", "The remaining notes are on the crystal's structure and ground state.", "The crystal lies 67 meV per atom above another structure of this formula, a measured one (COD 4124705) in space group Pnma."], "on_the_method": {"known_error": "In our tests on 19 halides to which it gave over 6 eV, HSE06 was 2 eV narrower than the measured gap on average."}}, "run_times": {"this_property": ["HSE06 single point with band energies (8 atoms, 75 k-points, bands at 8 k-points): 7 s on 16 vCPUs (AMD EPYC).", "r²SCAN+SOC single point with band energies (8 atoms, 144 k-points, with a search for the band edges over many further k-points): 7 s on 16 vCPUs (AMD EPYC).", "Together these used 3.7 vCPU-minutes.", "Of these, the runs added for a study of the band edges with spin–orbit coupling (methods run: r²SCAN+SOC) used 1.9 vCPU-minutes.", "A calculation may also rest on runs that weren't added for it."]}}